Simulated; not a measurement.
{"formula": "YMgPt2P2", "space_group": "P6_3/mmc", "property": "orbital make-up of the electronic states", "method": {"name": "r²SCAN, with Löwdin's projections of the states", "program": "our DFT code", "known_error": "In our tests on 61 crystals, our DFT code and VASP agreed within 0.05 eV on a centre and 1 point on a share nine times in ten, but another choice of orbitals often changes a share by 10 to 60% of itself, and typically moves a centre by 0.1 eV, or by 0.3 for an early metal's d and 0.7 for a metal's p."}, "notes": ["Our DFT code projects the states on free atoms' orbitals, made orthogonal by Löwdin's method, and our own script averages over energy, so counts and shares are approximate.", "A shell's centre is the mean energy of the middle 80% of its filled states, over all its element's atoms, and its marks are the means around their 10% and 90% points. Its count includes its share of the bonds, so a formally empty shell has one too.", "Energies are from the Fermi level, and states are counted down to −12 eV, or −17 for Y 4d and P 3p. A shell may have gaps between its marks, so its centre is a mean and needn't be a level. Weight in a distant band can pull a mark far out, and the centre too.", "Densities of states are of both spins, and are converged to about 5%, except beside narrow peaks and in dips. Those at the Fermi level are averaged over about 0.1 eV, so beside a steep edge they take in its tail.", "The rest of the states lies in shells that aren't named, such as most elements' outer s, or in no orbital, as between the atoms. Most metals' empty p shells aren't projected on, so their neighbours' counts and shares take in part of that weight.", "The d shell of Y is wide enough to take in part of the neighbours' states, so its weight in the filled states and at the Fermi level can be too high.", "These states are calculated without spin–orbit coupling, which would split Pt 5d."], "structure": {"cell": {"a": 4.026, "c": 15.011}, "sites": [["Y", "2a", 0, 0, 0], ["Mg", "2b", 0, 0, 0.25], ["Pt", "4f", "1/3", "2/3", 0.143], ["P", "4f", "1/3", "2/3", 0.6208]], "relaxed_in": "r²SCAN", "starting_structure": "a calculated one, made by putting other elements into a structure from the Materials Project or the Crystallography Open Database and relaxing it with the learned potential PET-OMat"}, "values": {"filled_shells": {"Y 4d": {"electrons_per_atom": 2.2, "centre_eV": -3.25, "lower_mark_eV": null, "upper_mark_eV": -0.6}, "Pt 5d": {"electrons_per_atom": 9.0, "centre_eV": -4.08, "lower_mark_eV": -6.2, "upper_mark_eV": -1.7}, "P 3p": {"electrons_per_atom": 3.9, "centre_eV": -4.27, "lower_mark_eV": -6.9, "upper_mark_eV": -0.8}}, "states_at_the_fermi_level_per_eV_per_atom": 0.31, "mean_states_per_eV_per_atom_in_ranges_from_the_fermi_level": {"−1.5 to 0 eV": 0.5, "−0.3 to 0 eV": 0.29, "0 to 0.3 eV": 0.31, "0 to 1.5 eV": 0.26}, "shares_at_the_fermi_level_percent": {"P 3p": 38, "Pt 5d": 30, "Y 4d": 15, "the rest": 17}, "states_at_the_fermi_level_per_eV_per_atom_of_its_element": {"Y 4d": 0.28, "Pt 5d": 0.28, "P 3p": 0.36}}, "ground_state": {"method": "r²SCAN", "program": "our DFT code", "energy_above_hull_meV_per_atom": 12, "magnetic_order": "none"}, "notes_on_the_results": {"notes": ["Part of Y 4d lies far down, among the s bands, which pull its lower mark down to −9.4 eV, so that isn't given as a value.", "Within 1.5 eV of the Fermi level the density of states, per eV and atom and averaged over about 0.1 eV, is highest (0.66) at −1.20 eV. It stays above half of that from −2.53 to −0.33 eV, which reaches beyond those 1.5 eV. Within 1.5 eV of the Fermi level it is lowest (0.18) at +1.05 eV."]}, "run_times": {"this_property": ["Our DFT code, r²SCAN single point with density of states (12 atoms, 300 k-points, 1,805-point k-mesh for the density of states): 14 s on 16 vCPUs (AMD EPYC)."]}}